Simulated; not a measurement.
{"formula": "Zr6FeZn2", "space_group": "P-62m", "property": "magnetic ground state among collinear orders", "method": {"name": "r²SCAN", "program": "dft", "known_error": "On metals of V to Ni other than oxides and halides in our tests, it told rightly whether a magnet has a net moment or is an antiferromagnet in 82 of 96, made strong magnets' net moments 14% too large on average, and gave moments to 13 of 22 that have no magnetic order. Its competing phases and elements may have used one too. Put on one zero, their energies agreed within 0.13 meV per atom in nine of ten, but about one magnetic run in fifty ended in another state."}, "notes": ["The moments are spins alone, and a site's is that within a sphere whose radius is about 0.4 of its atom's shortest bond.", "A label such as Zr2 counts that element's sites, in the structure's order.", "Moments that are too large can reverse the polarisation's sign, as they do in iron.", "r²SCAN puts the magnetic metals Cr, Fe and Co too low in energy beside many of their compounds, so one that has been made can seem unstable, most of all where that element is among its competing phases.", "In our tests r²SCAN made most magnetic metals' net moments too large, a few by over half. A weak moment can be several times too large, and even a large one may not be real."], "caution": "Some of these results are doubtful; see the notes after them.", "values": {"magnetic_order": "ferromagnetic", "kind_of_order_is_decided_in_this_method": false, "net_moment_μB_per_formula_unit": 0.34, "magnetisation_T": 0.022, "site_moments_μB": {"Zr2": -0.13, "Fe": 1.25}, "spin_polarisation_at_fermi_level_percent": -25, "list_of_orders": [{"order": "parallel spins on Fe", "energy_meV_per_magnetic_atom": 0}, {"order": "spins opposed in none of the Fe–Fe pairs at 3.29 Å and 2/3 at 7.91 Å", "energy_meV_per_magnetic_atom": 3.1}, {"order": "spins opposed in half of the Fe–Fe pairs at 3.29 Å and none at 7.91 Å (0.9 μB on Fe)", "energy_meV_per_magnetic_atom": 31}, {"order": "spins opposed in half of the Fe–Fe pairs at 3.29 Å and 2/3 at 7.91 Å (0.8 μB on Fe)", "energy_meV_per_magnetic_atom": 37}]}, "structure": {"cell": {"a": 7.903, "c": 3.286}, "sites": [["Zr", "3f", 0.3974, 0, 0], ["Zr", "3g", 0.7497, 0, 0.5], ["Fe", "1a", 0, 0, 0], ["Zn", "2d", "1/3", "2/3", 0.5]], "relaxed_in": "r²SCAN", "starting_structure": "a calculated one from the Alexandria database"}, "ground_state": {"method": "r²SCAN", "program": "dft", "energy_above_hull_meV_per_atom": 52}, "notes_on_the_results": {"notes": ["By their coarse meshes of k-points, the list's energies can be several meV off.", "The polarisation is averaged over about 0.1 eV, and is negative since it favours the minority spin.", "The magnetic order is undecided, since the lowest states are too close to rank with confidence. One of them has opposed spins and no net moment, and the values are for another.", "This is the lowest state found from 11 collinear starts. The list's distances and energies, per Fe, are from rougher runs with fewer k-points, on the structure relaxed from parallel spins. With the two compared states relaxed and with the full k-points, the best other state lies 3.9 meV per Fe higher. The list leaves out the state without moments, which lies at +37."]}}